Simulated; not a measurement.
{"formula": "AsI", "space_group": "C2/m", "property": "electric field gradients and quadrupole couplings", "method": {"name": "r²SCAN+rVV10", "program": "dft", "known_error": "In our tests on 74 crystals, 83 quadrupole couplings of various elements lay typically 10% from the measured ones, and within 25% four times in five, though small ones can be far off."}, "notes": ["The gradients are for atoms at rest. Vzz is the tensor's principal value of largest size. A coupling is the size of eQVzz/h, for the isotope's tabulated quadrupole moment Q (Stone, IAEA, INDC(NDS)-0833, 2021). A site's number counts its element's sites in the structure's order.", "Spin–orbit coupling is left out, which can move the gradients at and beside I. In our tests it moved some heavy elements' by next to nothing, and Bi's in Bi₂Se₃ by over half."], "caution": "The crystal's structure or ground state is in some doubt; see the notes after the results.", "structure": {"cell": {"a": 14.281, "b": 3.897, "c": 9.616, "beta": 103.7}, "sites": [["As", "4i", 0.1931, 0, 0.0044], ["As", "4i", 0.2085, 0, 0.2722], ["I", "4i", 0.1432, 0, 0.6285], ["I", "4i", 0.4409, 0, 0.7832]], "relaxed_in": "r²SCAN+rVV10", "starting_structure": "a calculated one from the Alexandria database"}, "values": {"sites": {"As1": {"Vzz_1e21_V_per_m2": -11.3, "asymmetry": 0.07, "isotope": "75As", "quadrupole_coupling_size_MHz": 85.1, "highest_NQR_line_MHz": 42.6}, "As2": {"Vzz_1e21_V_per_m2": -28.9, "asymmetry": 0.11, "isotope": "75As", "quadrupole_coupling_size_MHz": 217, "highest_NQR_line_MHz": 109}, "I1": {"Vzz_1e21_V_per_m2": -40.6, "asymmetry": 0.28, "Vzz_axis": "at 86° to its shortest bond (to As)", "isotope": "127I", "quadrupole_coupling_size_MHz": 676, "highest_NQR_line_MHz": 200}, "I2": {"Vzz_1e21_V_per_m2": -50.3, "asymmetry": 0.18, "Vzz_axis": "along c", "isotope": "127I", "quadrupole_coupling_size_MHz": 837, "highest_NQR_line_MHz": 250}}}, "ground_state": {"method": "r²SCAN+rVV10", "program": "dft", "energy_above_hull_meV_per_atom": 40, "magnetic_order": "none"}, "notes_on_the_results": {"notes": ["By Löwdin's projections, I1's p orbital along the axis of Vzz holds 1.90 electrons, and the two across it 1.60 each on average; I2's p orbital along the axis of Vzz holds 1.93 electrons, and the two across it 1.57 each on average. These counts move charge from anions to cations, so they compare only between sites with like neighbours, and to about 0.03 electron. In our tests such counts followed large changes of a gradient, but not always those of about 10%.", "The remaining notes are on the crystal's structure and ground state.", "At its size, the gap in r²SCAN+rVV10 is typically 20 to 40% too narrow, by our tests, and can be under half the real one."]}, "run_times": {"this_property": ["r²SCAN+rVV10 single point with electric field gradients (8 atoms, 144 k-points): 30 s on 4 vCPUs (Intel Xeon).", "r²SCAN+rVV10 single point (8 atoms, 144 k-points): 40 s on 4 vCPUs (Intel Xeon).", "Together these used 4.7 vCPU-minutes."]}}